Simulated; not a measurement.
{"formula": "Nb3SiTe6", "space_group": "Pnma", "property": "magnetic ground state among collinear orders", "method": {"name": "r²SCAN+rVV10", "program": "dft", "known_error": "On metals with no moment on V to Ni or in an f shell in our tests, it told rightly whether a magnet has a net moment or is an antiferromagnet in 4 of 7, gave moments to 7 of 18 that have no magnetic order, and made weak magnets' moments several times too large. Its competing phases and elements may have used any of our builds. Put on one zero, their energies agreed within 0.13 meV per atom in nine of ten, but about one magnetic run in fifty ended in another state."}, "notes": ["The moments are spins alone, and a site's is that within a sphere whose radius is about 0.4 of its atom's shortest bond.", "A label such as Nb1 counts that element's sites, in the structure's order.", "The values with spin–orbit coupling rest on a further run, with no atom moved and the spins started along c. All the others leave it out."], "caution": "Some of these results are doubtful; see the notes after them.", "values": {"magnetic_order": "ferromagnetic", "kind_of_order_is_decided_in_this_method": false, "net_moment_μB_per_formula_unit": 0.39, "magnetisation_T": 0.017, "site_moments_μB": {"Nb1": 0.03, "Nb2": 0.07, "Nb3": 0.17}, "spin_polarisation_at_fermi_level_percent": -8, "with_spin_orbit": {"net_spin_moment_μB_per_formula_unit": 0.26}, "without_it_on_the_same_k_points": {"net_spin_moment_μB_per_formula_unit": 0.28}, "list_of_orders": [{"order": "spins opposed in all of the Nb3–Nb3 pairs at 6.38 Å (0.2 μB on only half of the Nb)", "energy_meV_per_magnetic_atom": -2.1}, {"order": "no moments", "energy_meV_per_magnetic_atom": 0}]}, "structure": {"cell": {"a": 6.382, "b": 14.154, "c": 11.582}, "sites": [["Nb", "4c", 0.0294, 0.25, 0.1883], ["Nb", "4c", 0.3047, 0.25, 0.5319], ["Nb", "4c", 0.333, 0.25, 0.8361], ["Si", "4c", 0.4244, 0.25, 0.0748], ["Te", "8d", 0.1462, 0.1219, 0.9989], ["Te", "8d", 0.1529, 0.1165, 0.6824], ["Te", "8d", 0.201, 0.1184, 0.3449]], "relaxed_in": "r²SCAN+rVV10", "starting_structure": "a measured one from the Crystallography Open Database"}, "ground_state": {"method": "r²SCAN+rVV10", "program": "dft", "energy_above_hull_meV_per_atom": 0}, "notes_on_the_results": {"notes": ["By their coarse meshes of k-points, the list's energies can be several meV off.", "The polarisation is averaged over about 0.1 eV, and is negative since it favours the minority spin.", "The magnetic order is undecided, since the lowest states are too close to rank with confidence. One of them has opposed spins and no net moment, and the values are for another. DFT often gives a metal weak moments that the real one lacks, so this one's may not be real.", "No state is clearly lower than this one, of those found from 12 collinear starts. The list's distances and energies, per magnetic atom, are from rougher runs with fewer k-points, on the structure relaxed from parallel spins. With the two compared states relaxed and with the full k-points, the best other state (spins opposed in half of the pairs at 3.77 Å, all at 6.38 Å and all at 8.30 Å) lies 0.2 meV per magnetic atom lower. That is so slight that parallel spins are shown by convention. One rougher run, whose opposed spins are slight within the atomic spheres, ended 0.8 meV per magnetic atom above parallel spins, and isn't counted among the other states. The atoms that count as magnetic here are 1/3 of the Nb.", "Its states at the Fermi level have no value with spin–orbit coupling, since the ground state and the further runs with it and without it don't all have the same net moment, which may or may not be the coupling's doing."]}}